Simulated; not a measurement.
{"formula": "MgTiAg2", "space_group": "Fm-3m", "property": "relaxed structure and formation energy", "method": {"name": "r²SCAN", "program": "dft", "known_error": "On alloys and other crystals with few anions or none in our tests, it missed measured formation enthalpies by 0.05 eV per atom and volumes by 1.5% on average. Its competing phases and elements may have used any of our builds. Put on one zero, their energies agreed within 0.13 meV per atom in nine of ten, but about one magnetic run in fifty ended in another state."}, "notes": ["A learned potential took the relaxation's first steps, and DFT finished it. No distortion of lower symmetry was looked for, except any that an order of spins or orbitals brings, so the crystal may be unstable against one.", "The hull is built from a list of measured and predicted phases of these elements, in the same method. Most of those were relaxed by a learned potential and then loosely by DFT, which in a few left the potential's cell as it was.", "In our tests the cohesive energies of 22 transition metals missed by 0.4 eV per atom on average, and a compound carries its elements' errors in proportion.", "The states at the Fermi level are averaged over about 0.1 eV.", "The formation energy is relative to hcp Mg, ω-Ti (lower in r²SCAN than its usual form) and fcc Ag.", "Our list of phases has no other structure of this formula, so none was compared."], "caution": "Some of these results are doubtful; see the notes after them.", "values": {"formation_energy_eV_per_atom": -0.016, "energy_above_hull_meV_per_atom": 117, "cohesive_energy_eV_per_atom": 3.05, "band_gap_eV": 0.0, "states_at_fermi_level_per_eV_per_atom": 0.55, "unenhanced_sommerfeld_coefficient_mJ_per_K2_per_mol_of_atoms": 1.29, "density_g_per_cm3": 6.82, "volume_Å3_per_atom": 17.53, "magnetic_order": "antiferromagnetic", "kind_of_order_is_decided_in_this_method": true, "net_moment_μB_per_formula_unit": 0.0, "dimensions_of_bonding": 3, "is_polar": false, "nearest_neighbours_Å": {"Mg–Ag": 2.83, "Ti–Ag": 2.83}, "neighbours": {"Mg": "8 Ag at 2.83 Å and 6 Ti at 3.27 Å", "Ti": "8 Ag at 2.83 Å and 6 Mg at 3.27 Å", "Ag": "4 Ti at 2.83 Å, 4 Mg at 2.83 Å and 6 Ag at 3.27 Å"}, "lowest_mixture_of_other_formulas": [{"formula": "MgAg", "space_group": "Pm-3m", "share_of_atoms": 0.5, "formation_energy_eV_per_atom": -0.211, "structure_is_from": "the Materials Project"}, {"formula": "TiAg", "space_group": "P4/nmm", "share_of_atoms": 0.5, "formation_energy_eV_per_atom": -0.054, "structure_is_from": "the Materials Project"}], "energy_above_that_mixture_meV_per_atom": 117}, "structure": {"cell": {"a": 6.546}, "sites": [["Mg", "4a", 0, 0, 0], ["Ti", "4b", 0.5, 0.5, 0.5], ["Ag", "8c", 0.25, 0.25, 0.25]], "relaxed_in": "r²SCAN", "before_relaxation": {"source": "a calculated one from the Alexandria database", "space_group": "Fm-3m", "cell": {"a": 6.572}, "sites": [["Mg", "4a", 0, 0, 0], ["Ti", "4b", 0.5, 0.5, 0.5], ["Ag", "8c", 0.25, 0.25, 0.25]]}}, "notes_on_the_results": {"notes": ["Only some starts reach its moments, and DFT often gives such a metal moments that the real one lacks, so this one's may not be real.", "In its magnetic order, a distortion strains the crystal by up to 0.5%, which is averaged out in the structure that is given."]}, "run_times": {"relaxation_and_ground_state": ["The learned potential PET-MAD, first guess at the structure, which DFT may not use (4 atoms): 8 s on 4 vCPUs (AMD EPYC).", "r²SCAN single point, 9 runs: from 5 s (4 atoms, 8×8×8 k-mesh, light settings) to 51 s (8 atoms, 640 k-points, spin-polarised) on 4 vCPUs (Intel Xeon), summing to 2.2 min.", "r²SCAN relaxation, 3 runs (4 atoms): from 8 s (8×8×8 k-mesh, 4 steps) to 15 s (15×15×15 k-mesh, 3 steps) on 4 vCPUs (Intel Xeon), summing to 32 s.", "r²SCAN relaxation (8 atoms, 256 k-points, spin-polarised, 5 steps): 15 s on 16 vCPUs (Intel Xeon).", "r²SCAN single point with band energies (8 atoms, 640 k-points, bands at 157 k-points, spin-polarised): 18 s on 16 vCPUs (Intel Xeon).", "Together these used 20 vCPU-minutes."]}}